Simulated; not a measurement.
{"material": "amorphous Ca₂Y₂O₅ on GaN", "family": "amorphous insulators on GaN and silicon carbide", "design": {"channel": "GaN", "host": "Y", "guest": "Ca", "share": 0.5, "nitrogen": 0}, "what": "one periodic stack of partly crystallised Ca₂Y₂O₅ and GaN(0001), with two interfaces", "formula": "Ca24Ga120Y24H18N120O69", "method": "Quenched from the melt with the learned potential PET-MAD, and partly relaxed in r²SCAN with the channel's inner planes held. The barriers use this stack's line-up, HSE06 edges for the channel, and dielectric-dependent PBE0 edges for the vibrating glass. The channel is two mirrored halves, whose backs are capped with hydrogen and face each other across a gap.", "check_against_measurements": {"summary": "Barriers for holes were compared with 18 photoemission values from three groups, mostly of simple oxides on GaN. A change of insulator within one group's values was 0.63 eV off, against 1.03 eV for predicting no change, but among the metal oxides alone it was hardly better than predicting no change. Barriers for electrons failed the same check (1.6 eV off, no better than no change), and oxynitrides, the interface's own dipole and the other properties are unchecked.", "properties": {"barrier for holes": {"bar": "missed, with an error in a change of 0.63 eV, where 0.5 was allowed and predicting no change gives 1.03", "least_change_taken_as_resolved": "0.65 eV"}}, "failed": {"barrier for electrons": "an error in a change of 1.63 eV, against a bar of 0.50 and 1.60 for predicting no change"}}, "known_limit": "Against 12 measured cases on GaN and SiC, ten of this method's conduction edges were within about 0.8 eV, as often high as low. MgO's was about 3 eV too low, and that of an oxide of Al and Ti 1.5 eV too high. So a change in the barrier for electrons between insulators was no better than predicting none.", "caveats": ["By our own rule, a cell is partly crystallised if its cations' strongest Bragg peak is over half a perfect crystal's. Glassy ones have 0.15 to 0.4 of it, and some lie between.", "The hybrid's gaps of these glasses can miss those of real films by about 2 eV either way. Silica's is 9.9 eV against a measured 8.9 (Afanas'ev and Stesmans, 2000), and MgO's barriers on GaN are 2.3 eV for holes and 0.1 for electrons, against a measured 1.2 and 2.8 (Supardan and colleagues, 2019)."], "quench_ps": 13.8, "partly_crystallised": true, "strongest_bragg_peak_of_the_cations": 0.531, "barriers_ev": {"electrons": 1.278, "holes": 0.897}, "r2scan_gap_at_one_k_point_ev": 2.307, "largest_force_left_ev_angstrom": 0.181, "structure_from_learned_potential": {"lattice_angstrom": [[9.567, 5.524, 0.0], [-9.567, 5.524, 0.0], [0.0, 0.0, 48.589]], "sites_fractional": [["Ga", 0.9984, 0.5103, 0.5773], ["Ga", 0.1784, 0.8397, 0.5788], ["Ga", 0.0003, 0.9978, 0.5678], ["Ga", 0.1711, 0.3372, 0.57], ["Ga", 0.3312, 0.6574, 0.58], ["Ga", 0.3327, 0.1779, 0.578], ["Ga", 0.5197, 0.5073, 0.5791], ["Ga", 0.6785, 0.844, 0.58], ["Ga", 0.505, 0.0006, 0.5802], ["Ga", 0.6611, 0.3222, 0.5786], ["Ga", 0.8383, 0.6719, 0.5792], ["Ga", 0.8476, 0.1786, 0.5786], ["N", 0.1724, 0.6706, 0.5646], ["N", 0.3414, 0.0108, 0.5655], ["N", 0.1652, 0.1679, 0.5618], ["N", 0.3439, 0.4998, 0.5649], ["N", 0.5013, 0.8294, 0.5668], ["N", 0.503, 0.3355, 0.564], ["N", 0.677, 0.6788, 0.5644], ["N", 0.8392, 0.0095, 0.5631], ["N", 0.6739, 0.1625, 0.5648], ["N", 0.826, 0.4986, 0.5646], ["N", 0.0087, 0.8346, 0.5639], ["N", 0.0079, 0.3456, 0.5634], ["Ga", 0.1679, 0.6671, 0.5245], ["Ga", 0.3352, 0.0015, 0.525], ["Ga", 0.1688, 0.1673, 0.5215], ["Ga", 0.3378, 0.5032, 0.5237], ["Ga", 0.5002, 0.833, 0.5256], ["Ga", 0.5012, 0.3342, 0.5243], ["Ga", 0.6684, 0.6687, 0.5247], ["Ga", 0.8307, 0.0007, 0.5229], ["Ga", 0.6667, 0.1658, 0.5247], ["Ga", 0.8311, 0.4992, 0.5246], ["Ga", 0.0007, 0.8297, 0.5232], ["Ga", 0.9986, 0.3346, 0.5231], ["N", 0.0, 0.5, 0.5108], ["N", 0.1667, 0.8333, 0.5108], ["N", 0.0, 0.0, 0.5108], ["N", 0.1667, 0.3333, 0.5108], ["N", 0.3333, 0.6667, 0.5108], ["N", 0.3333, 0.1667, 0.5108], ["N", 0.5, 0.5, 0.5108], ["N", 0.6667, 0.8333, 0.5108], ["N", 0.5, 0.0, 0.5108], ["N", 0.6667, 0.3333, 0.5108], ["N", 0.8333, 0.6667, 0.5108], ["N", 0.8333, 0.1667, 0.5108], ["Ga", 0.0, 0.5, 0.4705], ["Ga", 0.1667, 0.8333, 0.4705], ["Ga", 0.0, 0.0, 0.4705], ["Ga", 0.1667, 0.3333, 0.4705], ["Ga", 0.3333, 0.6667, 0.4705], ["Ga", 0.3333, 0.1667, 0.4705], ["Ga", 0.5, 0.5, 0.4705], ["Ga", 0.6667, 0.8333, 0.4705], ["Ga", 0.5, 0.0, 0.4705], ["Ga", 0.6667, 0.3333, 0.4705], ["Ga", 0.8333, 0.6667, 0.4705], ["Ga", 0.8333, 0.1667, 0.4705], ["N", 0.1667, 0.6667, 0.4574], ["N", 0.3333, 1.0, 0.4574], ["N", 0.1667, 0.1667, 0.4574], ["N", 0.3333, 0.5, 0.4574], ["N", 0.5, 0.8333, 0.4574], ["N", 0.5, 0.3333, 0.4574], ["N", 0.6667, 0.6667, 0.4574], ["N", 0.8333, 1.0, 0.4574], ["N", 0.6667, 0.1667, 0.4574], ["N", 0.8333, 0.5, 0.4574], ["N", 0.0, 0.8333, 0.4574], ["N", 1.0, 0.3333, 0.4574], ["Ga", 0.1667, 0.6667, 0.4171], ["Ga", 0.3333, 1.0, 0.4171], ["Ga", 0.1667, 0.1667, 0.4171], ["Ga", 0.3333, 0.5, 0.4171], ["Ga", 0.5, 0.8333, 0.4171], ["Ga", 0.5, 0.3333, 0.4171], ["Ga", 0.6667, 0.6667, 0.4171], ["Ga", 0.8333, 1.0, 0.4171], ["Ga", 0.6667, 0.1667, 0.4171], ["Ga", 0.8333, 0.5, 0.4171], ["Ga", 0.0, 0.8333, 0.4171], ["Ga", 1.0, 0.3333, 0.4171], ["N", 0.0, 0.5, 0.4039], ["N", 0.1667, 0.8333, 0.4039], ["N", 0.0, 0.0, 0.4039], ["N", 0.1667, 0.3333, 0.4039], ["N", 0.3333, 0.6667, 0.4039], ["N", 0.3333, 0.1667, 0.4039], ["N", 0.5, 0.5, 0.4039], ["N", 0.6667, 0.8333, 0.4039], ["N", 0.5, 0.0, 0.4039], ["N", 0.6667, 0.3333, 0.4039], ["N", 0.8333, 0.6667, 0.4039], ["N", 0.8333, 0.1667, 0.4039], ["Ga", 0.0, 0.5, 0.3636], ["Ga", 0.1667, 0.8333, 0.3636], ["Ga", 0.0, 0.0, 0.3636], ["Ga", 0.1667, 0.3333, 0.3636], ["Ga", 0.3333, 0.6667, 0.3636], ["Ga", 0.3333, 0.1667, 0.3636], ["Ga", 0.5, 0.5, 0.3636], ["Ga", 0.6667, 0.8333, 0.3636], ["Ga", 0.5, 0.0, 0.3636], ["Ga", 0.6667, 0.3333, 0.3636], ["Ga", 0.8333, 0.6667, 0.3636], ["Ga", 0.8333, 0.1667, 0.3636], ["N", 0.1667, 0.6667, 0.3505], ["N", 0.3333, 1.0, 0.3505], ["N", 0.1667, 0.1667, 0.3505], ["N", 0.3333, 0.5, 0.3505], ["N", 0.5, 0.8333, 0.3505], ["N", 0.5, 0.3333, 0.3505], ["N", 0.6667, 0.6667, 0.3505], ["N", 0.8333, 1.0, 0.3505], ["N", 0.6667, 0.1667, 0.3505], ["N", 0.8333, 0.5, 0.3505], ["N", 0.0, 0.8333, 0.3505], ["N", 1.0, 0.3333, 0.3505], ["H", 0.3333, 1.0, 0.3295], ["H", 0.1667, 0.1667, 0.3295], ["H", 0.3333, 0.5, 0.3295], ["H", 0.5, 0.8333, 0.3295], ["H", 0.6667, 0.6667, 0.3295], ["H", 0.6667, 0.1667, 0.3295], ["H", 0.8333, 0.5, 0.3295], ["H", 0.0, 0.8333, 0.3295], ["H", 1.0, 0.3333, 0.3295], ["Ga", 0.0051, 0.5054, 1.0], ["Ga", 0.1693, 0.8409, 0.9963], ["Ga", 0.9967, 0.9933, 0.9993], ["Ga", 0.1676, 0.3262, 0.9984], ["Ga", 0.3385, 0.6609, 0.9981], ["Ga", 0.3401, 0.1709, 0.9996], ["Ga", 0.5031, 0.4997, 0.0113], ["Ga", 0.6654, 0.8296, 0.9975], ["Ga", 0.4977, 0.9941, 0.9976], ["Ga", 0.6729, 0.3323, 1.0], ["Ga", 0.8297, 0.657, 0.9986], ["Ga", 0.8329, 0.1648, 0.0067], ["N", 0.1755, 0.6736, 0.0114], ["N", 0.3363, 0.0029, 0.0124], ["N", 0.166, 0.1611, 0.0124], ["N", 0.3298, 0.4917, 0.0143], ["N", 0.501, 0.8293, 0.0123], ["N", 0.5064, 0.333, 0.0147], ["N", 0.6701, 0.6686, 0.0141], ["N", 0.8315, 0.9961, 0.013], ["N", 0.6641, 0.1605, 0.0137], ["N", 0.8369, 0.4982, 0.0139], ["N", 0.9964, 0.8269, 0.0121], ["N", 0.0037, 0.3331, 0.0124], ["Ga", 0.1688, 0.6695, 0.0522], ["Ga", 0.3333, 0.9994, 0.0525], ["Ga", 0.1666, 0.1657, 0.0528], ["Ga", 0.3299, 0.4995, 0.0546], ["Ga", 0.5002, 0.8331, 0.0524], ["Ga", 0.5004, 0.3299, 0.0549], ["Ga", 0.6709, 0.6707, 0.0545], ["Ga", 0.8332, 0.9978, 0.0538], ["Ga", 0.6642, 0.1651, 0.0539], ["Ga", 0.8339, 0.5003, 0.0534], ["Ga", 0.0005, 0.8322, 0.0524], ["Ga", 0.002, 0.3351, 0.0537], ["N", 0.0, 0.5, 0.0666], ["N", 0.1667, 0.8333, 0.0666], ["N", 0.0, 0.0, 0.0666], ["N", 0.1667, 0.3333, 0.0666], ["N", 0.3333, 0.6667, 0.0666], ["N", 0.3333, 0.1667, 0.0666], ["N", 0.5, 0.5, 0.0666], ["N", 0.6667, 0.8333, 0.0666], ["N", 0.5, 0.0, 0.0666], ["N", 0.6667, 0.3333, 0.0666], ["N", 0.8333, 0.6667, 0.0666], ["N", 0.8333, 0.1667, 0.0666], ["Ga", 0.0, 0.5, 0.1069], ["Ga", 0.1667, 0.8333, 0.1069], ["Ga", 0.0, 0.0, 0.1069], ["Ga", 0.1667, 0.3333, 0.1069], ["Ga", 0.3333, 0.6667, 0.1069], ["Ga", 0.3333, 0.1667, 0.1069], ["Ga", 0.5, 0.5, 0.1069], ["Ga", 0.6667, 0.8333, 0.1069], ["Ga", 0.5, 0.0, 0.1069], ["Ga", 0.6667, 0.3333, 0.1069], ["Ga", 0.8333, 0.6667, 0.1069], ["Ga", 0.8333, 0.1667, 0.1069], ["N", 0.1667, 0.6667, 0.1201], ["N", 0.3333, 1.0, 0.1201], ["N", 0.1667, 0.1667, 0.1201], ["N", 0.3333, 0.5, 0.1201], ["N", 0.5, 0.8333, 0.1201], ["N", 0.5, 0.3333, 0.1201], ["N", 0.6667, 0.6667, 0.1201], ["N", 0.8333, 1.0, 0.1201], ["N", 0.6667, 0.1667, 0.1201], ["N", 0.8333, 0.5, 0.1201], ["N", 0.0, 0.8333, 0.1201], ["N", 1.0, 0.3333, 0.1201], ["Ga", 0.1667, 0.6667, 0.1604], ["Ga", 0.3333, 1.0, 0.1604], ["Ga", 0.1667, 0.1667, 0.1604], ["Ga", 0.3333, 0.5, 0.1604], ["Ga", 0.5, 0.8333, 0.1604], ["Ga", 0.5, 0.3333, 0.1604], ["Ga", 0.6667, 0.6667, 0.1604], ["Ga", 0.8333, 1.0, 0.1604], ["Ga", 0.6667, 0.1667, 0.1604], ["Ga", 0.8333, 0.5, 0.1604], ["Ga", 0.0, 0.8333, 0.1604], ["Ga", 1.0, 0.3333, 0.1604], ["N", 0.0, 0.5, 0.1735], ["N", 0.1667, 0.8333, 0.1735], ["N", 0.0, 0.0, 0.1735], ["N", 0.1667, 0.3333, 0.1735], ["N", 0.3333, 0.6667, 0.1735], ["N", 0.3333, 0.1667, 0.1735], ["N", 0.5, 0.5, 0.1735], ["N", 0.6667, 0.8333, 0.1735], ["N", 0.5, 0.0, 0.1735], ["N", 0.6667, 0.3333, 0.1735], ["N", 0.8333, 0.6667, 0.1735], ["N", 0.8333, 0.1667, 0.1735], ["Ga", 0.0, 0.5, 0.2138], ["Ga", 0.1667, 0.8333, 0.2138], ["Ga", 0.0, 0.0, 0.2138], ["Ga", 0.1667, 0.3333, 0.2138], ["Ga", 0.3333, 0.6667, 0.2138], ["Ga", 0.3333, 0.1667, 0.2138], ["Ga", 0.5, 0.5, 0.2138], ["Ga", 0.6667, 0.8333, 0.2138], ["Ga", 0.5, 0.0, 0.2138], ["Ga", 0.6667, 0.3333, 0.2138], ["Ga", 0.8333, 0.6667, 0.2138], ["Ga", 0.8333, 0.1667, 0.2138], ["N", 0.1667, 0.6667, 0.227], ["N", 0.3333, 1.0, 0.227], ["N", 0.1667, 0.1667, 0.227], ["N", 0.3333, 0.5, 0.227], ["N", 0.5, 0.8333, 0.227], ["N", 0.5, 0.3333, 0.227], ["N", 0.6667, 0.6667, 0.227], ["N", 0.8333, 1.0, 0.227], ["N", 0.6667, 0.1667, 0.227], ["N", 0.8333, 0.5, 0.227], ["N", 0.0, 0.8333, 0.227], ["N", 1.0, 0.3333, 0.227], ["H", 0.3333, 1.0, 0.248], ["H", 0.1667, 0.1667, 0.248], ["H", 0.3333, 0.5, 0.248], ["H", 0.5, 0.8333, 0.248], ["H", 0.6667, 0.6667, 0.248], ["H", 0.6667, 0.1667, 0.248], ["H", 0.8333, 0.5, 0.248], ["H", 0.0, 0.8333, 0.248], ["H", 1.0, 0.3333, 0.248], ["Y", 0.1705, 0.5983, 0.7557], ["O", 0.6296, 0.2696, 0.6151], ["O", 0.0951, 0.1529, 0.7145], ["Ca", 0.281, 0.8649, 0.7034], ["O", 0.7344, 0.1179, 0.8614], ["Y", 0.5929, 0.4465, 0.8807], ["Y", 0.2094, 0.8631, 0.8253], ["O", 0.6487, 0.3139, 0.9014], ["Ca", 0.8352, 0.4669, 0.9363], ["O", 0.6549, 0.5516, 0.7839], ["Y", 0.1659, 0.1305, 0.94], ["O", 0.505, 0.9107, 0.8918], ["Ca", 0.4338, 0.4555, 0.9491], ["O", 0.1814, 0.3236, 0.96], ["Ca", 0.4055, 0.1254, 0.6359], ["O", 0.0186, 0.5158, 0.9629], ["Ca", 0.2218, 0.2312, 0.7542], ["O", 0.0729, 0.1334, 0.9014], ["Ca", 0.1654, 0.9097, 0.7615], ["Y", 0.4971, 0.5825, 0.7582], ["Y", 0.2788, 0.1613, 0.6944], ["O", 0.2374, 0.1013, 0.7917], ["O", 0.318, 0.0599, 0.9042], ["O", 0.8682, 0.702, 0.6161], ["O", 0.2012, 0.8516, 0.616], ["O", 0.7921, 0.6249, 0.9617], ["O", 0.6671, 0.0821, 0.7814], ["Ca", 0.705, 0.718, 0.6429], ["O", 0.4044, 0.3973, 0.7265], ["O", 0.9741, 0.7237, 0.9082], ["O", 0.1513, 0.285, 0.8458], ["O", 0.4981, 0.9824, 0.6181], ["O", 0.2962, 0.6034, 0.6173], ["Y", 0.7817, 0.9808, 0.7654], ["Ca", 0.836, 0.6727, 0.7552], ["Ca", 0.9683, 0.5441, 0.8763], ["O", 0.951, 0.9238, 0.7629], ["O", 0.2663, 0.4613, 0.7769], ["O", 0.9786, 0.9945, 0.9616], ["Ca", 0.5059, 0.1683, 0.9387], ["O", 0.9081, 0.2143, 0.615], ["Y", 0.0379, 0.7809, 0.6479], ["O", 0.1593, 0.7067, 0.855], ["O", 0.3617, 0.6175, 0.9625], ["O", 0.2403, 0.9773, 0.6687], ["Ca", 0.7639, 0.4705, 0.6348], ["Ca", 0.4847, 0.8714, 0.8007], ["O", 0.6786, 0.3174, 0.9637], ["Ca", 0.461, 0.2176, 0.8107], ["Y", 0.1542, 0.4887, 0.9369], ["Y", 0.0603, 0.4374, 0.6416], ["O", 0.1683, 0.8897, 0.9602], ["O", 0.7617, 0.9986, 0.7228], ["Ca", 0.919, 0.9302, 0.709], ["Ca", 0.9715, 0.245, 0.8773], ["O", 0.2646, 0.6872, 0.9152], ["O", 0.162, 0.3326, 0.6631], ["Ca", 0.7547, 0.3148, 0.7605], ["Y", 0.1955, 0.8375, 0.9195], ["O", 0.9932, 0.7698, 0.8053], ["Ca", 0.2791, 0.4811, 0.7013], ["Y", 0.9479, 0.5359, 0.6999], ["O", 0.9477, 0.3961, 0.8381], ["Y", 0.874, 0.5341, 0.8144], ["Y", 0.5727, 0.8075, 0.7031], ["Ca", 0.7043, 0.134, 0.6422], ["O", 0.1317, 0.9876, 0.8481], ["O", 0.8192, 0.0578, 0.6677], ["Y", 0.6102, 0.4939, 0.6993], ["O", 0.4689, 0.3103, 0.6702], ["O", 0.4466, 0.0188, 0.8319], ["O", 0.5146, 0.7466, 0.8413], ["O", 0.7442, 0.898, 0.6153], ["Y", 0.8377, 0.8038, 0.9373], ["O", 0.0778, 0.7161, 0.7316], ["Ca", 0.4953, 0.8173, 0.9364], ["O", 0.5679, 0.5286, 0.6153], ["O", 0.3677, 0.2266, 0.963], ["Y", 0.3432, 0.7946, 0.6406], ["O", 0.9413, 0.8947, 0.6633], ["O", 0.9797, 0.4678, 0.7819], ["O", 0.6961, 0.3263, 0.8051], ["O", 0.1367, 0.658, 0.667], ["O", 0.9901, 0.4079, 0.9063], ["O", 0.7882, 0.5777, 0.8535], ["O", 0.9718, 0.5185, 0.6138], ["O", 0.2984, 0.0523, 0.7283], ["Y", 0.106, 0.3765, 0.8103], ["Y", 0.2428, 0.1854, 0.8719], ["Ca", 0.6674, 0.6972, 0.8176], ["Y", 0.02, 0.0042, 0.8104], ["O", 0.671, 0.8133, 0.9604], ["O", 0.462, 0.8815, 0.6779], ["O", 0.293, 0.2115, 0.613], ["O", 0.7622, 0.4613, 0.7277], ["O", 0.9502, 0.1637, 0.7973], ["Ca", 0.9238, 0.8104, 0.8687], ["Ca", 0.3396, 0.6975, 0.8717], ["Ca", 0.9447, 0.2237, 0.6986], ["O", 0.0684, 0.4441, 0.7202], ["O", 0.4068, 0.4048, 0.9056], ["O", 0.265, 0.7909, 0.7854], ["O", 0.5175, 0.616, 0.6761], ["O", 0.7363, 0.7842, 0.8974], ["O", 0.4636, 0.2717, 0.8552], ["Ca", 0.3779, 0.4165, 0.6406], ["O", 0.6092, 0.7863, 0.781], ["O", 0.8299, 0.9015, 0.8375], ["Y", 0.9443, 0.0547, 0.6376], ["O", 0.8147, 0.6003, 0.6735], ["Y", 0.7726, 0.1909, 0.8192], ["Y", 0.6746, 0.8957, 0.8685], ["Y", 0.5236, 0.1046, 0.8741], ["O", 0.6802, 0.6928, 0.7264], ["O", 0.8773, 0.3588, 0.6682], ["O", 0.3877, 0.681, 0.73], ["O", 0.4876, 0.9811, 0.9605]]}, "structure_after_r2scan": {"lattice_angstrom": [[9.567, 5.524, 0.0], [-9.567, 5.524, 0.0], [0.0, 0.0, 48.589]], "sites_fractional": [["Ga", 0.9945, 0.5064, 0.5772], ["Ga", 0.1719, 0.8373, 0.5785], ["Ga", 0.9948, 0.997, 0.5692], ["Ga", 0.166, 0.3364, 0.571], ["Ga", 0.3264, 0.6602, 0.5807], ["Ga", 0.3253, 0.1753, 0.5793], ["Ga", 0.5138, 0.5052, 0.5791], ["Ga", 0.6632, 0.8365, 0.5797], ["Ga", 0.4995, 0.0019, 0.5789], ["Ga", 0.6611, 0.3264, 0.5787], ["Ga", 0.8356, 0.6732, 0.5799], ["Ga", 0.8443, 0.1724, 0.578], ["N", 0.1667, 0.6682, 0.5645], ["N", 0.3349, 0.0101, 0.5655], ["N", 0.1605, 0.1671, 0.5624], ["N", 0.3387, 0.5007, 0.5656], ["N", 0.4922, 0.8295, 0.5657], ["N", 0.4968, 0.3325, 0.5646], ["N", 0.6722, 0.6759, 0.5646], ["N", 0.8302, 0.0005, 0.5633], ["N", 0.672, 0.1643, 0.5649], ["N", 0.8248, 0.5012, 0.5647], ["N", 0.0041, 0.8346, 0.564], ["N", 0.0024, 0.3421, 0.5633], ["Ga", 0.1674, 0.6668, 0.5247], ["Ga", 0.3341, 0.0017, 0.5251], ["Ga", 0.1682, 0.167, 0.5221], ["Ga", 0.3371, 0.5031, 0.5243], ["Ga", 0.4985, 0.8327, 0.5254], ["Ga", 0.5002, 0.3335, 0.5248], ["Ga", 0.6682, 0.6685, 0.5249], ["Ga", 0.8299, 0.9995, 0.5233], ["Ga", 0.6667, 0.1662, 0.5248], ["Ga", 0.8309, 0.5, 0.5248], ["Ga", 0.0003, 0.8303, 0.5235], ["Ga", 0.9985, 0.3346, 0.5232], ["N", 0.0, 0.5, 0.5108], ["N", 0.1667, 0.8333, 0.5108], ["N", 0.0, 0.0, 0.5108], ["N", 0.1667, 0.3333, 0.5108], ["N", 0.3333, 0.6667, 0.5108], ["N", 0.3333, 0.1667, 0.5108], ["N", 0.5, 0.5, 0.5108], ["N", 0.6667, 0.8333, 0.5108], ["N", 0.5, 0.0, 0.5108], ["N", 0.6667, 0.3333, 0.5108], ["N", 0.8333, 0.6667, 0.5108], ["N", 0.8333, 0.1667, 0.5108], ["Ga", 0.0, 0.5, 0.4705], ["Ga", 0.1667, 0.8333, 0.4705], ["Ga", 0.0, 0.0, 0.4705], ["Ga", 0.1667, 0.3333, 0.4705], ["Ga", 0.3333, 0.6667, 0.4705], ["Ga", 0.3333, 0.1667, 0.4705], ["Ga", 0.5, 0.5, 0.4705], ["Ga", 0.6667, 0.8333, 0.4705], ["Ga", 0.5, 0.0, 0.4705], ["Ga", 0.6667, 0.3333, 0.4705], ["Ga", 0.8333, 0.6667, 0.4705], ["Ga", 0.8333, 0.1667, 0.4705], ["N", 0.1667, 0.6667, 0.4574], ["N", 0.3333, 1.0, 0.4574], ["N", 0.1667, 0.1667, 0.4574], ["N", 0.3333, 0.5, 0.4574], ["N", 0.5, 0.8333, 0.4574], ["N", 0.5, 0.3333, 0.4574], ["N", 0.6667, 0.6667, 0.4574], ["N", 0.8333, 1.0, 0.4574], ["N", 0.6667, 0.1667, 0.4574], ["N", 0.8333, 0.5, 0.4574], ["N", 0.0, 0.8333, 0.4574], ["N", 1.0, 0.3333, 0.4574], ["Ga", 0.1667, 0.6667, 0.4171], ["Ga", 0.3333, 1.0, 0.4171], ["Ga", 0.1667, 0.1667, 0.4171], ["Ga", 0.3333, 0.5, 0.4171], ["Ga", 0.5, 0.8333, 0.4171], ["Ga", 0.5, 0.3333, 0.4171], ["Ga", 0.6667, 0.6667, 0.4171], ["Ga", 0.8333, 1.0, 0.4171], ["Ga", 0.6667, 0.1667, 0.4171], ["Ga", 0.8333, 0.5, 0.4171], ["Ga", 0.0, 0.8333, 0.4171], ["Ga", 1.0, 0.3333, 0.4171], ["N", 0.0, 0.5, 0.4039], ["N", 0.1667, 0.8333, 0.4039], ["N", 0.0, 0.0, 0.4039], ["N", 0.1667, 0.3333, 0.4039], ["N", 0.3333, 0.6667, 0.4039], ["N", 0.3333, 0.1667, 0.4039], ["N", 0.5, 0.5, 0.4039], ["N", 0.6667, 0.8333, 0.4039], ["N", 0.5, 0.0, 0.4039], ["N", 0.6667, 0.3333, 0.4039], ["N", 0.8333, 0.6667, 0.4039], ["N", 0.8333, 0.1667, 0.4039], ["Ga", 0.0, 0.5, 0.3636], ["Ga", 0.1667, 0.8333, 0.3636], ["Ga", 0.0, 0.0, 0.3636], ["Ga", 0.1667, 0.3333, 0.3636], ["Ga", 0.3333, 0.6667, 0.3636], ["Ga", 0.3333, 0.1667, 0.3636], ["Ga", 0.5, 0.5, 0.3636], ["Ga", 0.6667, 0.8333, 0.3636], ["Ga", 0.5, 0.0, 0.3636], ["Ga", 0.6667, 0.3333, 0.3636], ["Ga", 0.8333, 0.6667, 0.3636], ["Ga", 0.8333, 0.1667, 0.3636], ["N", 0.1667, 0.6667, 0.3505], ["N", 0.3333, 1.0, 0.3505], ["N", 0.1667, 0.1667, 0.3505], ["N", 0.3333, 0.5, 0.3505], ["N", 0.5, 0.8333, 0.3505], ["N", 0.5, 0.3333, 0.3505], ["N", 0.6667, 0.6667, 0.3505], ["N", 0.8333, 1.0, 0.3505], ["N", 0.6667, 0.1667, 0.3505], ["N", 0.8333, 0.5, 0.3505], ["N", 0.0, 0.8333, 0.3505], ["N", 1.0, 0.3333, 0.3505], ["H", 0.3333, 1.0, 0.3295], ["H", 0.1667, 0.1667, 0.3295], ["H", 0.3333, 0.5, 0.3295], ["H", 0.5, 0.8333, 0.3295], ["H", 0.6667, 0.6667, 0.3295], ["H", 0.6667, 0.1667, 0.3295], ["H", 0.8333, 0.5, 0.3295], ["H", 0.0, 0.8333, 0.3295], ["H", 1.0, 0.3333, 0.3295], ["Ga", 0.0025, 0.5043, 0.9998], ["Ga", 0.168, 0.8395, 0.9952], ["Ga", 0.9956, 0.9928, 0.9989], ["Ga", 0.1657, 0.3262, 0.9983], ["Ga", 0.3353, 0.6605, 0.9982], ["Ga", 0.3376, 0.1707, 0.9995], ["Ga", 0.5027, 0.4998, 0.0109], ["Ga", 0.6623, 0.8292, 0.9977], ["Ga", 0.4971, 0.9948, 0.9981], ["Ga", 0.6711, 0.332, 0.9996], ["Ga", 0.8275, 0.6572, 0.9985], ["Ga", 0.8318, 0.1649, 0.0063], ["N", 0.1727, 0.6723, 0.0114], ["N", 0.3339, 0.0022, 0.0122], ["N", 0.164, 0.1609, 0.0125], ["N", 0.3292, 0.4916, 0.0142], ["N", 0.4984, 0.8288, 0.0126], ["N", 0.5049, 0.3327, 0.0147], ["N", 0.6687, 0.669, 0.0143], ["N", 0.8304, 0.9961, 0.0128], ["N", 0.6639, 0.1615, 0.0138], ["N", 0.8348, 0.4981, 0.0138], ["N", 0.996, 0.8267, 0.0118], ["N", 0.0024, 0.3328, 0.0126], ["Ga", 0.1683, 0.6695, 0.0519], ["Ga", 0.3326, 0.9991, 0.0522], ["Ga", 0.1662, 0.1657, 0.0527], ["Ga", 0.3298, 0.4995, 0.0544], ["Ga", 0.4998, 0.833, 0.0524], ["Ga", 0.5003, 0.3299, 0.0547], ["Ga", 0.6708, 0.6707, 0.0544], ["Ga", 0.8331, 0.9978, 0.0535], ["Ga", 0.6642, 0.1654, 0.0538], ["Ga", 0.8337, 0.5004, 0.0532], ["Ga", 0.0005, 0.8321, 0.0521], ["Ga", 0.0018, 0.3351, 0.0535], ["N", 0.0, 0.5, 0.0666], ["N", 0.1667, 0.8333, 0.0666], ["N", 0.0, 0.0, 0.0666], ["N", 0.1667, 0.3333, 0.0666], ["N", 0.3333, 0.6667, 0.0666], ["N", 0.3333, 0.1667, 0.0666], ["N", 0.5, 0.5, 0.0666], ["N", 0.6667, 0.8333, 0.0666], ["N", 0.5, 0.0, 0.0666], ["N", 0.6667, 0.3333, 0.0666], ["N", 0.8333, 0.6667, 0.0666], ["N", 0.8333, 0.1667, 0.0666], ["Ga", 0.0, 0.5, 0.1069], ["Ga", 0.1667, 0.8333, 0.1069], ["Ga", 0.0, 0.0, 0.1069], ["Ga", 0.1667, 0.3333, 0.1069], ["Ga", 0.3333, 0.6667, 0.1069], ["Ga", 0.3333, 0.1667, 0.1069], ["Ga", 0.5, 0.5, 0.1069], ["Ga", 0.6667, 0.8333, 0.1069], ["Ga", 0.5, 0.0, 0.1069], ["Ga", 0.6667, 0.3333, 0.1069], ["Ga", 0.8333, 0.6667, 0.1069], ["Ga", 0.8333, 0.1667, 0.1069], ["N", 0.1667, 0.6667, 0.1201], ["N", 0.3333, 1.0, 0.1201], ["N", 0.1667, 0.1667, 0.1201], ["N", 0.3333, 0.5, 0.1201], ["N", 0.5, 0.8333, 0.1201], ["N", 0.5, 0.3333, 0.1201], ["N", 0.6667, 0.6667, 0.1201], ["N", 0.8333, 1.0, 0.1201], ["N", 0.6667, 0.1667, 0.1201], ["N", 0.8333, 0.5, 0.1201], ["N", 0.0, 0.8333, 0.1201], ["N", 1.0, 0.3333, 0.1201], ["Ga", 0.1667, 0.6667, 0.1604], ["Ga", 0.3333, 1.0, 0.1604], ["Ga", 0.1667, 0.1667, 0.1604], ["Ga", 0.3333, 0.5, 0.1604], ["Ga", 0.5, 0.8333, 0.1604], ["Ga", 0.5, 0.3333, 0.1604], ["Ga", 0.6667, 0.6667, 0.1604], ["Ga", 0.8333, 1.0, 0.1604], ["Ga", 0.6667, 0.1667, 0.1604], ["Ga", 0.8333, 0.5, 0.1604], ["Ga", 0.0, 0.8333, 0.1604], ["Ga", 1.0, 0.3333, 0.1604], ["N", 0.0, 0.5, 0.1735], ["N", 0.1667, 0.8333, 0.1735], ["N", 0.0, 0.0, 0.1735], ["N", 0.1667, 0.3333, 0.1735], ["N", 0.3333, 0.6667, 0.1735], ["N", 0.3333, 0.1667, 0.1735], ["N", 0.5, 0.5, 0.1735], ["N", 0.6667, 0.8333, 0.1735], ["N", 0.5, 0.0, 0.1735], ["N", 0.6667, 0.3333, 0.1735], ["N", 0.8333, 0.6667, 0.1735], ["N", 0.8333, 0.1667, 0.1735], ["Ga", 0.0, 0.5, 0.2138], ["Ga", 0.1667, 0.8333, 0.2138], ["Ga", 0.0, 0.0, 0.2138], ["Ga", 0.1667, 0.3333, 0.2138], ["Ga", 0.3333, 0.6667, 0.2138], ["Ga", 0.3333, 0.1667, 0.2138], ["Ga", 0.5, 0.5, 0.2138], ["Ga", 0.6667, 0.8333, 0.2138], ["Ga", 0.5, 0.0, 0.2138], ["Ga", 0.6667, 0.3333, 0.2138], ["Ga", 0.8333, 0.6667, 0.2138], ["Ga", 0.8333, 0.1667, 0.2138], ["N", 0.1667, 0.6667, 0.227], ["N", 0.3333, 1.0, 0.227], ["N", 0.1667, 0.1667, 0.227], ["N", 0.3333, 0.5, 0.227], ["N", 0.5, 0.8333, 0.227], ["N", 0.5, 0.3333, 0.227], ["N", 0.6667, 0.6667, 0.227], ["N", 0.8333, 1.0, 0.227], ["N", 0.6667, 0.1667, 0.227], ["N", 0.8333, 0.5, 0.227], ["N", 0.0, 0.8333, 0.227], ["N", 1.0, 0.3333, 0.227], ["H", 0.3333, 1.0, 0.248], ["H", 0.1667, 0.1667, 0.248], ["H", 0.3333, 0.5, 0.248], ["H", 0.5, 0.8333, 0.248], ["H", 0.6667, 0.6667, 0.248], ["H", 0.6667, 0.1667, 0.248], ["H", 0.8333, 0.5, 0.248], ["H", 0.0, 0.8333, 0.248], ["H", 1.0, 0.3333, 0.248], ["Y", 0.1542, 0.5966, 0.7579], ["O", 0.6361, 0.2876, 0.6152], ["O", 0.1062, 0.188, 0.7123], ["Ca", 0.2877, 0.8537, 0.7055], ["O", 0.7168, 0.1257, 0.8621], ["Y", 0.5761, 0.4501, 0.8811], ["Y", 0.1926, 0.8698, 0.8275], ["O", 0.6324, 0.3175, 0.9014], ["Ca", 0.8275, 0.4698, 0.9362], ["O", 0.6676, 0.5675, 0.7876], ["Y", 0.1628, 0.1309, 0.9389], ["O", 0.4872, 0.9185, 0.8929], ["Ca", 0.4244, 0.4566, 0.9493], ["O", 0.176, 0.3237, 0.9601], ["Ca", 0.4351, 0.1551, 0.6368], ["O", 0.0079, 0.507, 0.9629], ["Ca", 0.2169, 0.2045, 0.7525], ["O", 0.0635, 0.1512, 0.9025], ["Ca", 0.1465, 0.8993, 0.7637], ["Y", 0.479, 0.5835, 0.7612], ["Y", 0.2588, 0.128, 0.6906], ["O", 0.2238, 0.0934, 0.7928], ["O", 0.2965, 0.0663, 0.9057], ["O", 0.8679, 0.7087, 0.617], ["O", 0.1844, 0.8419, 0.6156], ["O", 0.7815, 0.6236, 0.962], ["O", 0.6538, 0.0845, 0.7817], ["Ca", 0.6918, 0.7115, 0.6417], ["O", 0.4037, 0.4014, 0.7319], ["O", 0.9523, 0.7245, 0.9089], ["O", 0.1352, 0.2921, 0.8462], ["O", 0.4914, 0.9948, 0.6167], ["O", 0.2921, 0.6189, 0.6185], ["Y", 0.7701, 0.9867, 0.7659], ["Ca", 0.8251, 0.6864, 0.7548], ["Ca", 0.9475, 0.5471, 0.875], ["O", 0.9469, 0.9391, 0.7606], ["O", 0.2563, 0.4805, 0.7796], ["O", 0.9778, 0.9911, 0.9613], ["Ca", 0.4972, 0.164, 0.9391], ["O", 0.911, 0.1801, 0.6132], ["Y", 0.0419, 0.7982, 0.6495], ["O", 0.1494, 0.7388, 0.8628], ["O", 0.352, 0.6163, 0.9626], ["O", 0.2887, 0.9714, 0.667], ["Ca", 0.7797, 0.4713, 0.6379], ["Ca", 0.4703, 0.8758, 0.8019], ["O", 0.6723, 0.3153, 0.9634], ["Ca", 0.4425, 0.2136, 0.8119], ["Y", 0.1445, 0.4855, 0.9362], ["Y", 0.0822, 0.4799, 0.645], ["O", 0.1683, 0.8793, 0.9587], ["O", 0.7486, 0.0011, 0.7228], ["Ca", 0.9254, 0.965, 0.707], ["Ca", 0.9558, 0.2531, 0.8777], ["O", 0.2571, 0.687, 0.9161], ["O", 0.1612, 0.3433, 0.6606], ["Ca", 0.7463, 0.3198, 0.7613], ["Y", 0.1799, 0.8327, 0.916], ["O", 0.9799, 0.782, 0.8064], ["Ca", 0.2443, 0.4388, 0.7069], ["Y", 0.943, 0.5498, 0.702], ["O", 0.9328, 0.4028, 0.8386], ["Y", 0.8355, 0.5402, 0.8126], ["Y", 0.561, 0.791, 0.7049], ["Ca", 0.7004, 0.0561, 0.6387], ["O", 0.1153, 0.9976, 0.8491], ["O", 0.855, 0.06, 0.6687], ["Y", 0.5912, 0.4877, 0.7028], ["O", 0.4507, 0.3076, 0.6729], ["O", 0.4283, 0.0204, 0.8328], ["O", 0.5004, 0.7559, 0.8426], ["O", 0.6784, 0.8681, 0.6163], ["Y", 0.8274, 0.8037, 0.9374], ["O", 0.0755, 0.7194, 0.7327], ["Ca", 0.4845, 0.8169, 0.9369], ["O", 0.5588, 0.5251, 0.6153], ["O", 0.3624, 0.2273, 0.9632], ["Y", 0.3458, 0.8208, 0.6416], ["O", 0.0493, 0.9794, 0.6679], ["O", 0.958, 0.4713, 0.7826], ["O", 0.6736, 0.3228, 0.8053], ["O", 0.1373, 0.6736, 0.6691], ["O", 0.9793, 0.42, 0.9057], ["O", 0.767, 0.5852, 0.8534], ["O", 0.9661, 0.5002, 0.6137], ["O", 0.2691, 0.0402, 0.7282], ["Y", 0.0882, 0.3817, 0.811], ["Y", 0.2274, 0.1961, 0.8724], ["Ca", 0.6549, 0.7083, 0.8199], ["Y", 0.0073, 0.0124, 0.8115], ["O", 0.6613, 0.8118, 0.9607], ["O", 0.483, 0.8831, 0.6769], ["O", 0.2789, 0.2037, 0.6151], ["O", 0.7528, 0.466, 0.7281], ["O", 0.9352, 0.168, 0.7977], ["Ca", 0.9079, 0.8164, 0.8693], ["Ca", 0.3248, 0.7034, 0.8727], ["Ca", 0.909, 0.2272, 0.7], ["O", 0.0494, 0.4415, 0.7223], ["O", 0.3927, 0.413, 0.9055], ["O", 0.247, 0.7879, 0.7882], ["O", 0.5177, 0.6096, 0.6766], ["O", 0.7242, 0.796, 0.8982], ["O", 0.4469, 0.2755, 0.8558], ["Ca", 0.3839, 0.4312, 0.6434], ["O", 0.5992, 0.7918, 0.7821], ["O", 0.8152, 0.9123, 0.8386], ["Y", 0.0319, 0.1352, 0.6428], ["O", 0.8304, 0.6345, 0.6742], ["Y", 0.7587, 0.1971, 0.8197], ["Y", 0.6594, 0.9053, 0.8698], ["Y", 0.5081, 0.111, 0.8746], ["O", 0.6562, 0.6823, 0.7291], ["O", 0.8885, 0.3833, 0.67], ["O", 0.3701, 0.6744, 0.7304], ["O", 0.4934, 0.9865, 0.9613]]}, "definitions": "The barrier for holes is the channel's valence edge less the insulator's, and that for electrons is the insulator's conduction edge less the channel's. By our own rule, the glass's valence edge passes over one filled level for every 20 anions, which in oxides usually puts it 0.2 to 0.7 eV under the highest, and with nitrogen can put it further. Its conduction edge passes over up to as many empty levels that are spread over fewer than ten atoms.", "run_times": ["r²SCAN and HSE06 on the channel's crystal (4 atoms): 11 s on 16 vCPUs (Intel Xeon).", "melt, quench and vibrations of the glass with PET-MAD, 6 runs (108 atoms): 1,524 to 2,472 s each on 4 vCPUs (AMD EPYC).", "r²SCAN relaxation of the glass in the DFT code, 6 runs (108 atoms): 68 to 1,044 s each on 16 vCPUs (AMD EPYC, Intel Xeon).", "levels of the glass in the DFT code, once with HSE06 and twice with dielectric-dependent PBE0, 6 runs (108 atoms): 237 to 652 s each on 16 vCPUs (AMD EPYC, Intel Xeon).", "melt and quench of the insulator on the channel with PET-MAD, 10 runs (285 atoms): 1,079 to 2,873 s each on 16 vCPUs (AMD EPYC, Intel Xeon).", "r²SCAN relaxation of the stack in the DFT code, 10 runs (375 atoms): 447 to 1,017 s each on 16 vCPUs (AMD EPYC, Intel Xeon)."]}